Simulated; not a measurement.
{"formula": "Ni3IrB2", "space_group": "C2/m", "property": "optical response and colour of a metal", "method": {"name": "r²SCAN", "program": "dft", "known_error": "In our tests on 21 metals, its reflectance near 633 nm missed the measured one by 4 percentage points in the median, but by 19 to 28 in copper, TiN and AuAl₂, and in an earlier test by 38 in VN."}, "notes": ["The spectrum is that of independent particles, without local fields or spin–orbit coupling. The free electrons' damping isn't calculated, but taken as 0.1 eV. The transitions between bands are smeared by 0.1 eV, and their lifetimes, which would smooth peaks and dips, are left out.", "A reflectance is a flat surface's at normal incidence, and the colour is that of its mirror reflection in daylight. They and ε are means over polarisations. The film is free-standing and has that mean ε, and the sunlight is AM1.5G. The sphere is far smaller than the wavelength, and a value for a range is a mean over photon energy.", "The lowest plasmon is taken as the first energy at which ε₁ rises through zero with an ε₂ under 2, or under 5 if that zero is sharp. The strongest peak of energy loss can lie far higher. Over 8 eV ε₁ often grazes zero, so the plasmon can be many eV wide, and another zero could have counted. Its energy hasn't been tested against measurement."], "caution": "The crystal's structure or ground state is in some doubt; see the notes after the results.", "structure": {"cell": {"a": 11.849, "b": 3.04, "c": 7.261, "beta": 112.28}, "sites": [["Ni", "4i", 0.0777, 0, 0.1969], ["Ni", "4i", 0.2087, 0, 0.577], ["Ni", "4i", 0.2959, 0, 0.9189], ["Ir", "4i", 0.4252, 0, 0.2982], ["B", "4i", 0.1116, 0, 0.9232], ["B", "4i", 0.3862, 0, 0.5834]], "relaxed_in": "r²SCAN", "starting_structure": "a calculated one from the Alexandria database"}, "values": {"unscreened_plasma_energy_of_free_electrons_eV": 4.0, "least_unscreened_plasma_energy_over_polarisations_eV": 2.98, "polarisation_of_plasmon_and_onset": "in the direction in which the crystal conducts best", "lowest_plasmon_eV": 23.08, "interband_onset_eV": null, "reflectance_percent": {"450 nm": 48, "550 nm": 51, "633 nm": 56, "650 nm": 57}, "permittivity_at_633_nm": {"ε1": -3.2, "ε2": 18}, "interband_ε2": {"0.5 eV": 78, "0.75 eV": 46, "1 eV": 34, "1.25 eV": 30, "1.5 eV": 26, "2 eV": 18, "3 eV": 13, "5 eV": 11}, "plasmonic_quality_−ε1/ε2_at_633_nm": 0.17, "colour_CIELAB": {"L*": 77, "a*": 2, "b*": 4, "C*": 4}, "sunlight_absorbed_by_an_opaque_piece_percent": 41, "daylight_through_a_10_nm_film_percent": 27, "width_of_hyperbolic_range_eV": 0.0, "absorption_of_a_small_sphere_in_water_um2_per_um3": {"400 to 700 nm": 17, "700 to 1350 nm": 5.2}, "mean_interband_ε2_from_800_to_2500_nm": 39}, "ground_state": {"method": "r²SCAN", "program": "dft", "energy_above_hull_meV_per_atom": 48, "magnetic_order": "none"}, "notes_on_the_results": {"notes": ["The free electrons' plasma energy is 4.00 eV (4.8 at 20° from a, 4.0 along b and 3.0 at 43° from c). The plasmon is given for light polarised in the direction in which the crystal conducts best. That polarisation's ε₁ first rises through zero at 2.16 eV, but with an ε₂ of 14 that is too damped to count as a plasmon. The lowest zero that is sharp, or has little loss, is the plasmon at 23.08 eV.", "For light polarised in the direction in which the crystal conducts best, the ε₂ of the transitions between bands is already over 1 at 0.3 eV, the lowest energy that is looked at, so no onset is given. A clear window, in which it stays under 1 just above the plasmon, is looked for only where the plasmon lies under 5 eV.", "At 633 nm, depending on the polarisation, the reflectance runs from 52 to 60%, a contrast of 8 points.", "The absorption of a small sphere of it in water has no strong, clear peak between 0.5 and 5 eV, but rises to 43 μm² per μm³ by 5 eV. The sphere's plasmon needs ε₁ near −3.5 and a small ε₂.", "From 2.15 eV to 3.37 eV, ε₁ is negative for one polarisation and positive for another, and that is the widest of several such stretches. But to count as hyperbolic it has to be larger in size than ε₂ in both, and no such range is 0.05 eV wide. Within that stretch it comes nearest at 2.41 eV, where ε is −2.4 + 14i along b and 2.4 + 14i at 12° from c.", "The remaining notes are on the crystal's structure and ground state.", "Started from a learned potential's guess instead, DFT relaxes the crystal into another form, with space group C2/m and 10.15 Å³ per atom, which is 9 meV per atom lower, and which the energy above the hull doesn't count."]}, "run_times": {"this_property": ["r²SCAN single point with independent-particle optics (12 atoms, 480 k-points, 161 bands, k·p interpolation between the k-points): 64 s on 16 vCPUs (AMD EPYC)."]}}